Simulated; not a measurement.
{"formula": "Ce3PdPt2InSn2", "space_group": "Amm2", "property": "orbital make-up of the electronic states", "method": {"name": "r²SCAN, with Löwdin's projections of the states", "program": "our DFT code", "known_error": "In our tests on 61 crystals, our DFT code and VASP agreed within 0.05 eV on a centre and 1 point on a share nine times in ten, but another choice of orbitals often changes a share by 10 to 60% of itself, and typically moves a centre by 0.1 eV, or by 0.3 for an early metal's d and 0.7 for a metal's p."}, "notes": ["Our DFT code projects the states on free atoms' orbitals, made orthogonal by Löwdin's method, and our own script averages over energy, so counts and shares are approximate.", "A shell's centre is the mean energy of the middle 80% of its filled states, over all its element's atoms, and its marks are the means around their 10% and 90% points. Its count includes its share of the bonds, so a formally empty shell has one too.", "Energies are from the Fermi level, and states are counted down to −12 eV, or −17 for Ce 5d, In 5s, In 5p, Sn 5s and Sn 5p. A shell may have gaps between its marks, so its centre is a mean and needn't be a level. Weight in a distant band can pull a mark far out, and the centre too.", "Densities of states are of both spins, and are converged to about 5%, except beside narrow peaks and in dips. Those at the Fermi level are averaged over about 0.1 eV, so beside a steep edge they take in its tail.", "The rest of the states lies in shells that aren't named, such as most elements' outer s, or in no orbital, as between the atoms. Most metals' empty p shells aren't projected on, so their neighbours' counts and shares take in part of that weight.", "The d shell of Ce is wide enough to take in part of the neighbours' states, so its weight in the filled states and at the Fermi level can be too high.", "The remaining notes are on the crystal's structure and ground state.", "r²SCAN leaves the 4f electron of trivalent Ce at the Fermi level, which can make an insulator a metal. A partly filled 4f shell has several states in r²SCAN, and a calculation can end in one that is up to 0.1 eV per atom above the lowest.", "r²SCAN can give a metal moments that are too large, or that the real one lacks, and can choose the wrong order."], "caution": "The crystal's structure or ground state is in some doubt; see the notes after the results.", "structure": {"cell": {"a": 4.16, "b": 13.19, "c": 7.601}, "sites": [["Ce", "2a", 0, 0, 0], ["Ce", "4d", 0, 0.2088, 0.3709], ["Pd", "2a", 0, 0, 0.5875], ["Pt", "4e", 0.5, 0.166, 0.0809], ["In", "2b", 0.5, 0, 0.3336], ["Sn", "4e", 0.5, 0.1243, 0.7031]], "relaxed_in": "r²SCAN", "starting_structure": "a calculated one from the Open Quantum Materials Database"}, "values": {"filled_shells": {"Ce 5d": {"electrons_per_atom": 2.2, "centre_eV": -2.65, "lower_mark_eV": -6.0, "upper_mark_eV": -0.4}, "Ce 4f": {"electrons_per_atom": 1.2, "centre_eV": -0.26, "lower_mark_eV": -2.1, "upper_mark_eV": -0.1}, "Pd 4d": {"electrons_per_atom": 9.2, "centre_eV": -3.54, "lower_mark_eV": -4.7, "upper_mark_eV": -2.4}, "Pt 5d": {"electrons_per_atom": 8.9, "centre_eV": -3.53, "lower_mark_eV": -4.3, "upper_mark_eV": -2.5}, "In 5s": {"electrons_per_atom": 1.1, "centre_eV": -5.67, "lower_mark_eV": -7.4, "upper_mark_eV": -1.9}, "In 5p": {"electrons_per_atom": 2.1, "centre_eV": -2.39, "lower_mark_eV": -5.7, "upper_mark_eV": -0.5}, "Sn 5s": {"electrons_per_atom": 1.3, "centre_eV": -7.61, "lower_mark_eV": -9.1, "upper_mark_eV": -2.7}, "Sn 5p": {"electrons_per_atom": 2.7, "centre_eV": -2.73, "lower_mark_eV": -5.3, "upper_mark_eV": -0.6}}, "states_at_the_fermi_level_per_eV_per_atom": 0.71, "mean_states_per_eV_per_atom_in_ranges_from_the_fermi_level": {"−1.5 to 0 eV": 0.78, "−0.3 to 0 eV": 1.29, "0 to 0.3 eV": 0.4, "0 to 1.5 eV": 1.38}, "shares_at_the_fermi_level_percent": {"Ce 4f": 67, "Ce 5d": 15, "Sn 5p": 6, "In 5p": 3, "Pt 5d": 3, "Pd 4d": 1, "Sn 5s": 1, "the rest": 4}, "states_at_the_fermi_level_per_eV_per_atom_of_its_element": {"Ce 5d": 0.32, "Ce 4f": 1.44, "Pd 4d": 0.069, "Pt 5d": 0.08, "In 5s": 0.019, "In 5p": 0.21, "Sn 5s": 0.017, "Sn 5p": 0.19}}, "ground_state": {"method": "r²SCAN", "program": "our DFT code", "energy_above_hull_meV_per_atom": 0, "magnetic_order": "antiferromagnetic", "kind_of_order_is_decided_in_this_method": false}, "notes_on_the_results": {"notes": ["Within 1.5 eV of the Fermi level the density of states, per eV and atom and averaged over about 0.1 eV, is highest (4.09) at the upper end of that range. Within 1.5 eV of the Fermi level it is lowest (0.38) at +0.20 eV.", "These states are calculated without spin–orbit coupling, which would split Ce 4f, In 5p, Pt 5d and Sn 5p.", "The remaining notes are on the crystal's structure and ground state.", "The magnetic order is undecided, since the lowest states are too close to rank with confidence."]}, "run_times": {"this_property": ["Our DFT code, r²SCAN single point with density of states (18 atoms, 180 k-points, 800-point k-mesh for the density of states, spin-polarised): 2.6 min on 16 vCPUs (AMD EPYC)."]}}